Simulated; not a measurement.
{"formula": "NaLi3Si6", "space_group": "Pnma", "property": "lattice thermal conductivity", "of": {"temperature_K": 600}, "method": {"name": "the phonons' Boltzmann equation with three-phonon, four-phonon and isotope scattering, and wave-like tunnelling between branches, on forces from r²SCAN", "program": "The DFT code, phono3py 4.13 and FourPhonon 1.3, with our own scripts for the force constants", "known_error": "In our test of r²SCAN near 300 K on 7 crystals with such strongly damped phonons, it was typically a factor of 1.4 from the measured value, and mostly too low."}, "notes": ["The crystal is taken as perfectly ordered, and any mixing of its elements on one kind of site, as in a solid solution, would usually lower the conductivity, and greatly if their masses differ widely.", "The conductivity is a mean over directions, for the perfect lattice as it is at 0 K, whether or not that survives to this temperature.", "The force constants were fitted to the forces in 36 randomly displaced supercells, without the long-range forces of Born charges, for which the crystal's gap in r²SCAN is too narrow.", "The strongest bonds set the cubic forces' share, which says little of a loosely held atom.", "The carriers' medians are weighted by the heat that each mode carries, and that of the free path needn't be the product of the other two. These medians follow whichever modes still carry the heat, so more scattering can raise them.", "Branches are counted from the lowest at each wavevector.", "The phonons' mesh has 99 wavevectors, and a listed mode's share of the heat is that of all its equivalent wavevectors together. The modes nearest Γ also stand for the longer waves that the mesh misses, so their shares, and those of the lowest frequencies, depend on the mesh. The four-phonon rates are sampled at random, so the lifetime and share of a mode that is scattered mostly that way can be far off.", "Tunnelling between branches is in the conductivity, and is left out of the shares of the heat and of the medians.", "An element's sites are numbered in the order in which the structure lists them.", "Wavevectors q are in the reciprocal axes of the conventional cell."], "caution": "Some of these results are doubtful; see the notes after them.", "structure": {"cell": {"a": 17.921, "b": 3.793, "c": 10.296}, "sites": [["Na", "4c", 0.0762, 0.25, 0.2494], ["Li", "4c", 0.028, 0.25, 0.5915], ["Li", "4c", 0.1873, 0.25, 0.9365], ["Li", "4c", 0.4323, 0.25, 0.5145], ["Si", "4c", 0.0547, 0.25, 0.8334], ["Si", "4c", 0.1959, 0.25, 0.4758], ["Si", "4c", 0.2488, 0.25, 0.2576], ["Si", "4c", 0.2944, 0.25, 0.64], ["Si", "4c", 0.3822, 0.25, 0.0039], ["Si", "4c", 0.3829, 0.25, 0.2416]], "relaxed_in": "r²SCAN", "starting_structure": "a calculated one from the Materials Project"}, "values": {"conductivity_W_per_m_K": 1.6, "conductivity_by_axis_W_per_m_K": {"a": 1.4, "b": 2.1, "c": 1.4}, "isotopically_pure_conductivity_W_per_m_K": 1.6, "conductivity_in_100_nm_grains_W_per_m_K": 1.5, "conductivity_by_axis_within_one_100_nm_grain_W_per_m_K": {"a": 1.2, "b": 1.9, "c": 1.3}, "frequency_below_which_heat_is_carried_in_100_nm_grains_cm-1": {"50%": 75, "90%": 175}, "percent_of_heat_by_the_lowest_three_branches_in_100_nm_grains": 53, "lattice_thermal_diffusivity_mm2_per_s": 0.72, "isochoric_heat_capacity_MJ_per_m3_K": 2.27, "heat_carriers": {"median_free_path_nm": 12, "median_speed_km_per_s": 3.8, "median_lifetime_ps": 3.2, "percent_of_heat_capacity_that_carries_half_the_heat": 0.53}, "frequency_below_which_heat_is_carried_cm-1": {"50%": 72, "90%": 164}, "percent_of_heat_by_frequency_cm-1": {"0 to 50": 20, "50 to 75": 39, "75 to 100": 16, "100 to 125": 9, "125 to 150": 4, "150 to 175": 3, "175 to 200": 2, "200 to 225": 1, "225 to 250": 1, "over 250": 5}, "percent_of_heat_by_branch": {"1": 19, "2": 20, "3": 18, "4": 5, "5": 11, "6": 3, "7 to 120": 23}, "modes_that_carry_the_most_heat": [{"branch": 3, "at": "q = (0, 1/11, 0)", "equivalent_wavevectors": 2, "frequency_cm-1": 62, "speed_km_per_s": 7.0, "lifetime_ps": 7.0, "percent_of_heat": 6.3}, {"branch": 5, "at": "q = (1/3, 1/11, 0)", "equivalent_wavevectors": 4, "frequency_cm-1": 75, "speed_km_per_s": 6.8, "lifetime_ps": 3.9, "percent_of_heat": 5.5}, {"branch": 2, "at": "q = (1/3, 0, 0)", "equivalent_wavevectors": 2, "frequency_cm-1": 29, "speed_km_per_s": 4.6, "lifetime_ps": 15, "percent_of_heat": 4.1}, {"branch": 3, "at": "q = (1/3, 0, 0)", "equivalent_wavevectors": 2, "frequency_cm-1": 42, "speed_km_per_s": 6.4, "lifetime_ps": 6.2, "percent_of_heat": 3.4}, {"branch": 2, "at": "q = (0, 1/11, 1/3)", "equivalent_wavevectors": 4, "frequency_cm-1": 59, "speed_km_per_s": 3.9, "lifetime_ps": 5.8, "percent_of_heat": 3.3}, {"branch": 2, "at": "q = (1/3, 1/11, 1/3)", "equivalent_wavevectors": 8, "frequency_cm-1": 65, "speed_km_per_s": 3.7, "lifetime_ps": 3.7, "percent_of_heat": 3.3}, {"branch": 1, "at": "q = (1/3, 1/11, 0)", "equivalent_wavevectors": 4, "frequency_cm-1": 44, "speed_km_per_s": 3.9, "lifetime_ps": 6.8, "percent_of_heat": 3.1}, {"branch": 3, "at": "q = (0, 0, 1/3)", "equivalent_wavevectors": 2, "frequency_cm-1": 73, "speed_km_per_s": 5.0, "lifetime_ps": 4.5, "percent_of_heat": 3.0}], "heat_capacity_weighted_anharmonic_linewidth_percent_of_frequency": 5.8, "that_linewidth_without_four_phonon_scattering_percent": 3.3, "cubic_forces_at_classical_thermal_displacements_percent_of_harmonic": 29, "four_phonon_percent_of_heat_carrying_phonons_scattering": 16, "tunnelling_percent_of_conductivity": 30}, "ground_state": {"method": "r²SCAN", "program": "dft", "energy_above_hull_meV_per_atom": 0, "magnetic_order": "none"}, "notes_on_the_results": {"notes": ["The conductivity would be 18% higher without four-phonon scattering, and unchanged in the relaxation-time approximation.", "Our own correction for the longest sound waves, which phono3py's mesh samples poorly, gives 13% of the conductivity.", "The grains' walls are taken to scatter every phonon. The conductivity in grains includes 0.49 W/(m K) of tunnelling, which was calculated again with the walls' scattering added to the modes' widths. The values by axis within one grain include tunnelling.", "Tunnelling isn't calculated again for the mean values without four-phonon scattering and with one isotope of each element, but is held at 0.49 W/(m K).", "By the fitted force constants, the lowest optical mode at Γ is 67 cm⁻¹, moving the atoms mostly along b, with 94% of its kinetic energy on Si (21% on Si3 and 21% on Si4); and the lowest mode of the waves that double the cell, at q = (1/2, 0, 0), is 39 cm⁻¹, moving the atoms mostly along b, with 81% of its kinetic energy on Si (14% on Si3 and 14% on Si4) and 10% on Na. Under 40 cm⁻¹ the fit can be off by tens of cm⁻¹, and can hide a weak instability. A mode can be low because its atoms are heavy, so these shares needn't show which atom is held most loosely.", "At 600 K its phonons are strongly damped. Heat then also shifts their frequencies, which is left out, and can change the value by a third or more.", "A separate calculation of its harmonic spectrum, by frozen waves, found no imaginary mode at its own wavevectors.", "The remaining notes are on the crystal's structure and ground state.", "In r²SCAN, a gap as narrow as this crystal's is often half the real one, or less."]}, "run_times": {"this_property": ["Drawing of randomly displaced supercells: 3 s on 4 vCPUs (AMD EPYC).", "r²SCAN single point, 40 runs: from 31 s (120 atoms, 18 k-points) to 2.2 min (200 atoms, 16 k-points) on 16 vCPUs, summing to 42 min.", "phono3py and FourPhonon, phonon Boltzmann transport with three-phonon scattering and randomly sampled four-phonon processes, after a fit of force constants to given forces (40 atoms, 99 three-phonon q-points): 8.1 min on 16 vCPUs (AMD EPYC).", "Together these used 13 vCPU-hours."]}}